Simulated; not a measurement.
{"formula": "Rb2Mg2HF5", "space_group": "P4/mmm", "property": "electric field gradients and quadrupole couplings", "method": {"name": "r²SCAN", "program": "dft", "known_error": "In our tests on 74 crystals, 83 quadrupole couplings of various elements lay typically 10% from the measured ones, and within 25% four times in five, though small ones can be far off."}, "notes": ["The gradients are for atoms at rest. Vzz is the tensor's principal value of largest size. A coupling is the size of eQVzz/h, for the isotope's tabulated quadrupole moment Q (Stone, IAEA, INDC(NDS)-0833, 2021). A site's number counts its element's sites in the structure's order.", "Our tests had no ²H.", "The remaining notes are on the crystal's structure and ground state.", "The gap of a halide in r²SCAN is typically 25 to 35% too narrow, by our tests."], "structure": {"cell": {"a": 5.753, "c": 4.063}, "sites": [["Rb", "2e", 0, 0.5, 0.5], ["Mg", "1a", 0, 0, 0], ["Mg", "1c", 0.5, 0.5, 0], ["H", "1b", 0, 0, 0.5], ["F", "1d", 0.5, 0.5, 0.5], ["F", "4j", 0.2503, 0.2503, 0]], "relaxed_in": "r²SCAN", "starting_structure": "a calculated one, made by putting other elements into a structure from the Materials Project or the Crystallography Open Database and relaxing it with the learned potential PET-OMat"}, "values": {"sites": {"Rb": {"Vzz_1e21_V_per_m2": 0.46, "asymmetry": 0.15, "isotope": "87Rb", "quadrupole_coupling_size_MHz": 1.47, "highest_NQR_line_MHz": 0.737}, "Mg1": {"Vzz_1e21_V_per_m2": 0.24, "asymmetry": 0.0, "Vzz_axis": "along c (towards a neighbouring H)", "isotope": "25Mg", "quadrupole_coupling_size_MHz": 1.14, "highest_NQR_line_MHz": 0.343}, "Mg2": {"Vzz_1e21_V_per_m2": -0.006, "asymmetry": 0.0, "Vzz_axis": "along c (towards a neighbouring F)", "isotope": "25Mg", "quadrupole_coupling_size_MHz": 0.027, "highest_NQR_line_MHz": 0.008}, "H": {"Vzz_1e21_V_per_m2": 0.46, "asymmetry": 0.0, "isotope": "2H", "quadrupole_coupling_size_MHz": 0.032, "highest_NQR_line_MHz": 0.024}, "F1": {"Vzz_1e21_V_per_m2": 5.51, "asymmetry": 0.0}, "F2": {"Vzz_1e21_V_per_m2": 5.51, "asymmetry": 0.05}}}, "ground_state": {"method": "r²SCAN", "program": "dft", "energy_above_hull_meV_per_atom": 10, "magnetic_order": "none"}, "run_times": {"this_property": ["r²SCAN single point with electric field gradients (10 atoms, 300 k-points): 6 s on 4 vCPUs (Intel Xeon)."]}}